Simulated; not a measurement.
{"material": "amorphous Zr₀.₉Hf₀.₁O₂ on 3C-SiC", "family": "amorphous insulators on silicon, germanium and other cubic channels", "design": {"channel": "3C-SiC", "host": "Zr", "guest": "Hf", "share": 0.1, "nitrogen": 0}, "what": "one cell of amorphous Zr₀.₉Hf₀.₁O₂", "formula": "Hf3Zr30O66", "method": "Quenched from the melt with the learned potential PET-MAD, which also gave the vibrations, and relaxed with its cell in r²SCAN (our DFT code). The gap with vibrations is from one snapshot, so its difference from the gap at rest is noisy. A gap is at Γ. It passes over one filled level for every 20 anions, and up to as many empty ones that are spread over fewer than ten atoms. The optical permittivity is from r²SCAN in VASP.", "check_against_measurements": {"summary": "This method failed its check, against internal photoemission from one group on 12 channels and photoemission from seven groups on silicon. Between channels, a change in the insulator's conduction edge over the channel's valence edge was 0.68 eV off (root mean square), where 0.5 was allowed and predicting no change gives 0.70. A change of insulator was 0.69 eV off for electrons, against 0.64, and 0.87 for holes, against 0.92. Without silica, both were about twice as far off as predicting no change. Against internal photoemission, the conduction edges of insulators other than silica lay 0.5 eV too low on silicon, on average, and 0.5 eV too high on germanium. Barriers for holes were 0.7 eV too high on average, and Al₂O₃'s and HfO₂'s on silicon 0.9 to 2.3 eV too high. Nine of the alloy channels weren't compared, SiGe among them. The channel's gap, which the barrier for electrons subtracts, is unchecked, as are the density, the permittivity and the bonds.", "properties": {}}, "caveats": ["By our own rule, a cell is partly crystallised if its cations' strongest Bragg peak is over half a perfect crystal's. Glassy ones have 0.15 to 0.4 of it, and some lie between.", "The hybrid's gaps of these glasses can miss those of real films by about 2 eV either way. Silica's is 9.9 eV against a measured 8.9 (Afanas'ev and Stesmans, 2000)."], "quench_ps": 13.8, "partly_crystallised": true, "density_g_cm3": 5.65, "optical_permittivity_zz": 4.495, "gap_ev": {"r2scan": 4.349, "hse06": 5.463, "dielectric_dependent_pbe0": 5.964, "dielectric_dependent_pbe0_with_vibrations": 5.889}, "cations": {"Hf": {"anions_around": 5.667, "median_bond_angstrom": 2.043}, "Zr": {"anions_around": 6.833, "median_bond_angstrom": 2.145}}, "largest_force_left_ev_angstrom": 0.04, "structure_from_learned_potential": {"lattice_angstrom": [[10.842, 0.0, 0.0], [0.0, 10.842, 0.0], [0.0, 0.0, 10.842]], "sites_fractional": [["O", 0.52, 0.4583, 0.8843], ["Zr", 0.2058, 0.9162, 0.1373], ["O", 0.716, 0.1574, 0.4324], ["O", 0.8368, 0.6907, 0.2781], ["Zr", 0.2451, 0.6223, 0.3063], ["Zr", 0.9061, 0.3801, 0.9177], ["O", 0.9125, 0.3952, 0.5503], ["Zr", 0.1118, 0.3528, 0.1721], ["O", 0.8011, 0.224, 0.985], ["O", 0.8785, 0.0032, 0.919], ["Zr", 0.1308, 0.7694, 0.6138], ["O", 0.5706, 0.6457, 0.3117], ["O", 0.3552, 0.494, 0.3945], ["O", 0.2755, 0.2984, 0.0799], ["O", 0.553, 0.2423, 0.9767], ["Zr", 0.0396, 0.9703, 0.8217], ["Zr", 0.3625, 0.461, 0.0196], ["Zr", 0.5761, 0.1584, 0.5555], ["O", 0.88, 0.2692, 0.7609], ["Zr", 0.3415, 0.7363, 0.8572], ["O", 0.8923, 0.7198, 0.5123], ["O", 0.7256, 0.7759, 0.836], ["O", 0.4198, 0.9055, 0.8034], ["Hf", 0.702, 0.0363, 0.2905], ["O", 0.9165, 0.7598, 0.0152], ["O", 0.4379, 0.1258, 0.4172], ["O", 0.2033, 0.1294, 0.5424], ["O", 0.0535, 0.1716, 0.2156], ["O", 0.0742, 0.6869, 0.2116], ["O", 0.0404, 0.2534, 0.0026], ["O", 0.2687, 0.807, 0.013], ["O", 0.8033, 0.9727, 0.1472], ["Zr", 0.9885, 0.7905, 0.3446], ["O", 0.5857, 0.1305, 0.1749], ["O", 0.0113, 0.481, 0.0438], ["O", 0.9406, 0.0655, 0.6892], ["O", 0.7959, 0.5249, 0.7944], ["O", 0.8139, 0.9093, 0.3935], ["O", 0.047, 0.6005, 0.6639], ["Zr", 0.1923, 0.4957, 0.7431], ["Zr", 0.0371, 0.2492, 0.6452], ["Zr", 0.3159, 0.0265, 0.6846], ["Hf", 0.5463, 0.4644, 0.355], ["O", 0.1955, 0.8826, 0.7678], ["O", 0.3016, 0.352, 0.8539], ["O", 0.6354, 0.2382, 0.7205], ["Zr", 0.649, 0.5975, 0.897], ["O", 0.7063, 0.3869, 0.2979], ["Zr", 0.591, 0.8708, 0.7368], ["Zr", 0.4766, 0.288, 0.8099], ["O", 0.1372, 0.6977, 0.4375], ["O", 0.0492, 0.3959, 0.7907], ["O", 0.7658, 0.4625, 0.0337], ["O", 0.2397, 0.5045, 0.1663], ["O", 0.6382, 0.004, 0.8841], ["O", 0.3245, 0.0516, 0.0772], ["O", 0.7153, 0.0206, 0.6545], ["Zr", 0.5018, 0.0624, 0.0156], ["Zr", 0.3211, 0.2904, 0.4782], ["O", 0.0411, 0.9413, 0.2418], ["O", 0.706, 0.556, 0.4975], ["O", 0.568, 0.8943, 0.0772], ["Hf", 0.4056, 0.9453, 0.413], ["O", 0.6842, 0.8048, 0.5848], ["O", 0.5745, 0.8927, 0.3369], ["O", 0.2629, 0.9925, 0.3074], ["O", 0.4015, 0.2072, 0.6488], ["Zr", 0.7085, 0.7265, 0.419], ["Zr", 0.1113, 0.0867, 0.3781], ["O", 0.5161, 0.3371, 0.4866], ["O", 0.5103, 0.4169, 0.1713], ["O", 0.9702, 0.832, 0.7134], ["O", 0.1496, 0.1286, 0.7792], ["O", 0.69, 0.6886, 0.0653], ["Zr", 0.8617, 0.3142, 0.381], ["O", 0.4921, 0.987, 0.5939], ["Zr", 0.9299, 0.1072, 0.0906], ["O", 0.1961, 0.3672, 0.6012], ["Zr", 0.515, 0.7416, 0.1606], ["O", 0.3858, 0.1243, 0.8648], ["O", 0.0394, 0.9209, 0.4907], ["O", 0.9736, 0.4181, 0.2833], ["O", 0.2719, 0.6649, 0.6904], ["O", 0.9745, 0.1858, 0.4697], ["Zr", 0.9032, 0.6148, 0.1181], ["Zr", 0.2231, 0.1735, 0.957], ["Zr", 0.8612, 0.9158, 0.5805], ["Zr", 0.6697, 0.3076, 0.1224], ["O", 0.451, 0.64, 0.0262], ["Zr", 0.7574, 0.8607, 0.998], ["O", 0.2541, 0.5707, 0.9084], ["O", 0.2901, 0.8869, 0.5483], ["O", 0.5185, 0.6941, 0.7934], ["O", 0.8164, 0.1973, 0.2207], ["O", 0.3488, 0.7719, 0.2609], ["Zr", 0.7759, 0.125, 0.7992], ["O", 0.1017, 0.0181, 0.0043], ["Zr", 0.8639, 0.5569, 0.6192], ["O", 0.2062, 0.2728, 0.3395]]}, "structure_after_r2scan": {"lattice_angstrom": [[10.816, 0.11, -0.069], [0.11, 10.802, 0.32], [-0.069, 0.32, 10.897]], "sites_fractional": [["O", 0.5147, 0.4625, 0.8766], ["Zr", 0.2127, 0.9092, 0.1357], ["O", 0.7136, 0.1581, 0.4329], ["O", 0.8256, 0.6955, 0.2847], ["Zr", 0.2326, 0.6171, 0.2978], ["Zr", 0.9051, 0.3812, 0.9147], ["O", 0.9195, 0.3919, 0.5427], ["Zr", 0.1092, 0.3509, 0.1658], ["O", 0.8016, 0.2184, 0.9846], ["O", 0.8839, 0.9936, 0.9232], ["Zr", 0.1409, 0.7794, 0.6059], ["O", 0.5659, 0.6429, 0.322], ["O", 0.3469, 0.4848, 0.3876], ["O", 0.2727, 0.2939, 0.0806], ["O", 0.552, 0.2452, 0.9764], ["Zr", 0.046, 0.9651, 0.8249], ["Zr", 0.358, 0.4582, 0.0171], ["Zr", 0.5796, 0.1672, 0.5596], ["O", 0.8871, 0.2663, 0.7631], ["Zr", 0.3384, 0.7382, 0.8547], ["O", 0.8959, 0.7221, 0.5146], ["O", 0.7272, 0.7759, 0.8485], ["O", 0.4248, 0.9086, 0.8129], ["Hf", 0.7051, 0.0378, 0.2942], ["O", 0.9129, 0.7482, 0.0343], ["O", 0.4341, 0.1413, 0.4194], ["O", 0.2019, 0.1323, 0.5454], ["O", 0.0511, 0.1687, 0.2177], ["O", 0.0568, 0.6616, 0.2273], ["O", 0.0423, 0.2547, 0.0009], ["O", 0.2446, 0.8093, 0.997], ["O", 0.7994, 0.9738, 0.148], ["Zr", 0.9829, 0.7891, 0.3443], ["O", 0.5827, 0.128, 0.1756], ["O", 0.0034, 0.4801, 0.0403], ["O", 0.946, 0.0638, 0.6908], ["O", 0.7949, 0.5253, 0.7956], ["O", 0.8189, 0.9123, 0.3943], ["O", 0.0592, 0.6086, 0.6475], ["Zr", 0.193, 0.4981, 0.7401], ["Zr", 0.0377, 0.2485, 0.6387], ["Zr", 0.3196, 0.0339, 0.6906], ["Hf", 0.5375, 0.4599, 0.3412], ["O", 0.2012, 0.8856, 0.7603], ["O", 0.2982, 0.3515, 0.8537], ["O", 0.6367, 0.2398, 0.7226], ["Zr", 0.6478, 0.5972, 0.8953], ["O", 0.7017, 0.3891, 0.2921], ["Zr", 0.5954, 0.8742, 0.7414], ["Zr", 0.4773, 0.2948, 0.8069], ["O", 0.149, 0.7143, 0.4303], ["O", 0.0367, 0.415, 0.7811], ["O", 0.76, 0.4543, 0.0307], ["O", 0.2362, 0.5017, 0.1585], ["O", 0.6418, 0.0044, 0.8906], ["O", 0.3297, 0.0436, 0.0746], ["O", 0.7206, 0.0236, 0.6609], ["Zr", 0.507, 0.0608, 0.0159], ["Zr", 0.317, 0.2984, 0.4776], ["O", 0.0443, 0.9325, 0.2307], ["O", 0.7215, 0.5596, 0.515], ["O", 0.5689, 0.887, 0.0873], ["Hf", 0.4119, 0.9617, 0.4212], ["O", 0.6922, 0.811, 0.5919], ["O", 0.5746, 0.8988, 0.3519], ["O", 0.2662, 0.9894, 0.3092], ["O", 0.4019, 0.2159, 0.6486], ["Zr", 0.7076, 0.7275, 0.4301], ["Zr", 0.1163, 0.0846, 0.3805], ["O", 0.5198, 0.3435, 0.487], ["O", 0.5037, 0.4204, 0.1631], ["O", 0.9779, 0.8305, 0.7147], ["O", 0.1531, 0.1295, 0.7812], ["O", 0.6866, 0.674, 0.0714], ["Zr", 0.8587, 0.3128, 0.3798], ["O", 0.4952, 0.9975, 0.6009], ["Zr", 0.9345, 0.099, 0.0921], ["O", 0.1932, 0.369, 0.6015], ["Zr", 0.5146, 0.7267, 0.1547], ["O", 0.3904, 0.1282, 0.8652], ["O", 0.041, 0.9244, 0.4865], ["O", 0.9603, 0.4196, 0.2702], ["O", 0.2801, 0.6661, 0.6892], ["O", 0.9739, 0.1816, 0.4684], ["Zr", 0.8904, 0.5958, 0.1358], ["Zr", 0.2243, 0.175, 0.9553], ["Zr", 0.8644, 0.9172, 0.5832], ["Zr", 0.6706, 0.3024, 0.1182], ["O", 0.4467, 0.6438, 0.0135], ["Zr", 0.76, 0.854, 0.0097], ["O", 0.2476, 0.5709, 0.9047], ["O", 0.2985, 0.8959, 0.5524], ["O", 0.5218, 0.6986, 0.7846], ["O", 0.8151, 0.195, 0.2216], ["O", 0.337, 0.7577, 0.2309], ["Zr", 0.7815, 0.1232, 0.8027], ["O", 0.1035, 0.023, 0.0046], ["Zr", 0.8784, 0.5504, 0.625], ["O", 0.1975, 0.2774, 0.3404]]}, "run_times": ["r²SCAN and HSE06 on the channel's crystal in our DFT code (8 atoms): 9 s on 16 vCPUs (AMD EPYC).", "melt, quench and vibrations of the glass with PET-MAD, 6 runs (99 atoms): 2,124 to 2,845 s each on 4 vCPUs (AMD EPYC).", "r²SCAN relaxation of the glass in our DFT code, 6 runs (99 atoms): 138 to 307 s each on 16 vCPUs (AMD EPYC).", "levels of the glass in our DFT code, once with HSE06 and twice with dielectric-dependent PBE0, 6 runs (99 atoms): 221 to 571 s each on 16 vCPUs (AMD EPYC, Intel Xeon).", "melt and quench of the insulator on the channel with PET-MAD, 10 runs (231 atoms): 583 to 1,008 s each on 16 vCPUs (AMD EPYC, Intel Xeon).", "r²SCAN relaxation of the stack in our DFT code, 10 runs (231 atoms): 74 to 255 s each on 16 vCPUs (AMD EPYC, Intel Xeon)."]}